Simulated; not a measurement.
{"formula": "HfCoRu2C", "space_group": "P4/mmm", "property": "optical response and colour of a metal", "method": {"name": "r²SCAN", "program": "dft", "known_error": "In our tests on 21 metals, its reflectance near 633 nm missed the measured one by 4 percentage points in the median, but by 19 to 28 in copper, TiN and AuAl₂, and in an earlier test by 38 in VN."}, "notes": ["The spectrum is that of independent particles, without local fields or spin–orbit coupling. The free electrons' damping isn't calculated, but taken as 0.1 eV. The transitions between bands are smeared by 0.1 eV, and their lifetimes, which would smooth peaks and dips, are left out.", "A reflectance is a flat surface's at normal incidence, and the colour is that of its mirror reflection in daylight. They and ε are means over polarisations. The film is free-standing and has that mean ε, and the sunlight is AM1.5G. The sphere is far smaller than the wavelength, and a value for a range is a mean over photon energy. The dip is the lowest clear local minimum from 390 to 750 nm, and its place is only rough.", "These are the figures of the magnetic order that is given, and can change much with that order. The plasma energy and colour can be far off if the moments are false.", "The lowest plasmon is taken as the first energy at which ε₁ rises through zero with an ε₂ under 2, or under 5 if that zero is sharp. The strongest peak of energy loss can lie far higher. Over 8 eV ε₁ often grazes zero, so the plasmon can be many eV wide, and another zero could have counted. Its energy hasn't been tested against measurement.", "The remaining notes are on the crystal's structure and ground state.", "r²SCAN puts the magnetic metals Cr, Fe and Co too low in energy beside many of their compounds, so one that has been made can seem unstable, most of all where that element is among its competing phases.", "r²SCAN can give a metal moments that are too large, or that the real one lacks, and can choose the wrong order."], "structure": {"cell": {"a": 4.071, "c": 3.833}, "sites": [["Hf", "1a", 0, 0, 0], ["Co", "1c", 0.5, 0.5, 0], ["Ru", "2e", 0, 0.5, 0.5], ["C", "1d", 0.5, 0.5, 0.5]], "relaxed_in": "r²SCAN", "starting_structure": "a calculated one from the Alexandria database"}, "values": {"unscreened_plasma_energy_of_free_electrons_eV": 2.9, "least_unscreened_plasma_energy_over_polarisations_eV": 2.6, "polarisation_of_plasmon_and_onset": "across c", "lowest_plasmon_eV": 12.79, "interband_onset_eV": null, "reflectance_percent": {"450 nm": 53, "550 nm": 49, "633 nm": 48, "650 nm": 48}, "permittivity_at_633_nm": {"ε1": 15, "ε2": 19}, "dip_in_reflectance": {"wavelength_nm": 610, "reflectance_percent": 48}, "interband_ε2": {"0.5 eV": 21, "0.75 eV": 17, "1 eV": 14, "1.25 eV": 18, "1.5 eV": 22, "2 eV": 19, "3 eV": 27, "5 eV": 13}, "colour_CIELAB": {"L*": 75, "a*": 1, "b*": -4, "C*": 4}, "sunlight_absorbed_by_an_opaque_piece_percent": 50, "daylight_through_a_10_nm_film_percent": 21, "width_of_hyperbolic_range_eV": 0.0, "absorption_of_a_small_sphere_in_water_um2_per_um3": {"400 to 700 nm": 6.7, "700 to 1350 nm": 3.0}, "mean_interband_ε2_from_800_to_2500_nm": 18}, "ground_state": {"method": "r²SCAN", "program": "dft", "energy_above_hull_meV_per_atom": 131, "magnetic_order": "ferromagnetic"}, "notes_on_the_results": {"notes": ["The free electrons' plasma energy is 2.90 eV (3.0 across c and 2.6 along c). The plasmon is given for light polarised across c, where the crystal conducts best. That polarisation's ε₁ first rises through zero at 0.48 eV, but with an ε₂ of 29 that is too damped to count as a plasmon. The lowest zero that is sharp, or has little loss, is the plasmon at 12.79 eV.", "Up to 8 eV, the mean ε₂ of the transitions between bands has local peaks of 22 at 0.6 eV, 25 at 1.6 eV and 28 at 3.2 eV. For light polarised across c, the ε₂ of the transitions between bands is already over 1 at 0.3 eV, the lowest energy that is looked at, so no onset is given. A clear window, in which it stays under 1 just above the plasmon, is looked for only where the plasmon lies under 5 eV.", "At 633 nm, depending on the polarisation, it reflects 46% across c and 52% along c, a contrast of 6 points.", "The absorption of a small sphere of it in water has no strong, clear peak between 0.5 and 5 eV, but rises to 41 μm² per μm³ by 5 eV. The sphere's plasmon needs ε₁ near −3.5 and a small ε₂.", "From 7.23 eV to 7.56 eV, ε₁ is negative for one polarisation and positive for another, and that is the widest of several such stretches. But to count as hyperbolic it has to be larger in size than ε₂ in both, and no such range is 0.05 eV wide. Within that stretch it comes nearest at 7.40 eV, where ε is −3.4 + 7.7i across c and 1.0 + 6.8i along c."]}, "run_times": {"this_property": ["r²SCAN single point with independent-particle optics (5 atoms, 1,296 k-points, 324-point k-mesh for the optics, 82 bands, k·p interpolation between the k-points, spin-polarised): 64 s on 4 vCPUs (Intel Xeon)."]}}